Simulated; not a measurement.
{"formula": "C12H8FeN4S2", "space_group": "C2/c", "property": "Mössbauer parameters", "of": {"nucleus": "57Fe"}, "method": {"name": "r²SCAN+rVV10", "program": "dft", "known_error": "In our tests its isomer shifts missed 37 measured ones by 0.07 mm/s on average, and its splittings were typically a quarter off, but far more in FeSi, FeP and FeSe and where d orbitals are nearly degenerate."}, "notes": ["The parameters are for atoms at rest. Velocities are for the γ ray of 14.41 keV. The splitting has the sign of eQVzz, for the excited level's tabulated quadrupole moment Q of +160 mb (Stone, IAEA, INDC(NDS)-0833, 2021).", "The isomer shift is against α-iron, at room temperature, from the density at the nucleus by a straight line that is fitted to the measured shifts of 37 sites.", "The remaining notes are on the crystal's structure and ground state.", "The gap in r²SCAN+rVV10 is typically 20 to 30% too narrow, by our tests."], "caution": "The crystal's structure or ground state is in some doubt; see the notes after the results.", "structure": {"cell": {"a": 10.987, "b": 11.119, "c": 10.867, "beta": 113.21}, "sites": [["Fe", "4e", 0, 0.0027, 0.25], ["C", "4e", 0, 0.4362, 0.25], ["C", "4e", 0, 0.5681, 0.25], ["C", "8f", 0.0172, 0.2417, 0.6526], ["C", "8f", 0.0212, 0.3659, 0.651], ["C", "8f", 0.0906, 0.2461, 0.2227], ["C", "8f", 0.0911, 0.3701, 0.2175], ["C", "8f", 0.1473, 0.0003, 0.0648], ["N", "4e", 0, 0.1823, 0.25], ["N", "4e", 0, 0.8221, 0.25], ["N", "8f", 0.1031, 0.0024, 0.1467], ["H", "8f", 0.0284, 0.1907, 0.5731], ["H", "8f", 0.0372, 0.4101, 0.5698], ["H", "8f", 0.1653, 0.1951, 0.2042], ["H", "8f", 0.1663, 0.4141, 0.1928], ["S", "8f", 0.1987, 0.0044, 0.4425]], "relaxed_in": "r²SCAN+rVV10", "starting_structure": "a measured one from the Crystallography Open Database"}, "values": {"sites": {"Fe": {"isomer_shift_mm_per_s": 0.4, "quadrupole_splitting_mm_per_s": 1.01, "Vzz_1e21_V_per_m2": 6.03, "asymmetry": 0.19, "Vzz_axis": "at 86° to its shortest bond (to N)"}}}, "ground_state": {"method": "r²SCAN+rVV10", "program": "dft", "energy_above_hull_meV_per_atom": 249, "magnetic_order": "none"}, "notes_on_the_results": {"notes": ["By Löwdin's projections, Fe's d orbitals hold 6.69 electrons, and dxy + dx²−y² − (dxz + dyz)/2 − dz² is −0.07, with z along the axis of Vzz. These counts move charge from anions to cations, so they compare only between sites with like neighbours, and to about 0.03 electron. A positive imbalance makes Vzz more positive, but uneven p orbitals, which aren't counted, often outweigh it.", "The remaining notes are on the crystal's structure and ground state.", "Its volume ends 11% smaller than in the measured structure from which it began. The calculation leaves out thermal and zero-point expansion.", "An atom of Fe has a shortest bond of 1.88 Å, against 2.11 in the starting structure. So it may have ended in a lower spin state than the real crystal's, and then the structure, moments and gap aren't the real one's."]}, "run_times": {"this_property": ["r²SCAN+rVV10 single point with electric field gradients (54 atoms, 64 k-points): 18 s on 16 vCPUs (AMD EPYC).", "r²SCAN+rVV10 single point (54 atoms, 64 k-points): 50 s on 16 vCPUs (AMD EPYC).", "Together these used 18 vCPU-minutes."]}}